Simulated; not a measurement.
{"formula": "YbAgGe", "space_group": "P-62m", "property": "electron–phonon coupling and superconductivity", "method": {"name": "An attempt at harmonic phonons and their coupling to the electrons by linear response in r²SCAN, without spin–orbit coupling, and then at the isotropic Eliashberg equations, with an assumed μ* of 0.13, the conventional value (arXiv:cond-mat/9604124), which we take at the phonons' root mean square energy", "program": "dft", "known_error": "In our tests on 39 superconductors it gave 0.3 to 5.5 times the measured transition temperature, and typically 1.3 times, on 20 its λ was typically 1.5 times the value inferred from experiment, and a few metals that hardly superconduct, or don't, got transitions of up to 12 K, but no crystal in those tests has f electrons among its bands."}, "notes": ["The DFT code relaxed the crystal again in r²SCAN, where its volume is the same. Linear response gave its harmonic phonons and their coupling to the electrons, on a mesh that stands for a supercell 14 Å wide. The electrons' smearing of 0.4 eV, with which the phonons were calculated, can hide a weak charge-density wave. For the sums over the Fermi surface, the phonons and their coupling were interpolated onto a much denser mesh.", "The remaining notes are on the crystal's structure and ground state.", "r²SCAN binds trivalent Yb too weakly, by about 0.6 eV for each Yb atom beyond its usual error, and divalent YbCl₂ by 0.4, in our tests against measurement. It also puts Yb's filled 4f levels too high, which narrows the gap of a compound of divalent Yb or closes it."], "caution": "Some of these results are doubtful; see the notes after them.", "values": {"electron_phonon_coupling_lambda": null, "superconducting_temperature_K": null}, "structure": {"cell": {"a": 7.108, "c": 4.239}, "sites": [["Yb", "3f", 0.4215, 0, 0], ["Ag", "3g", 0.7535, 0, 0.5], ["Ge", "1a", 0, 0, 0], ["Ge", "2d", "1/3", "2/3", 0.5]], "relaxed_in": "r²SCAN", "starting_structure": "a measured one from the Crystallography Open Database"}, "ground_state": {"method": "r²SCAN", "program": "dft", "energy_above_hull_meV_per_atom": 0, "magnetic_order": "ferromagnetic", "kind_of_order_is_decided_in_this_method": false}, "notes_on_the_results": {"notes": ["No value is given. The ground state has moments, which a run in PBEsol didn't keep, and this calculation is of the crystal without them.", "The run's numbers follow all the same. They may be far off.", "Coupling: λ = 0.27, with 1.01 states per eV per atom at r²SCAN's Fermi level. The density of states is averaged over much less than 0.1 eV, and a mean over that range differs from it. The phonons that couple have a logarithmic mean of 11.1 meV and a root mean square of 13.4 meV, so λ⟨ω²⟩ = 48 meV². That product goes inversely as the mass of the atoms that move, so it weighs light atoms most, and compares the strength of scattering only between crystals of like masses. The highest phonon is 22.5 meV.", "Phonons under 10.9 meV give half of λ. By wavevector, the 45% of the zone that couples most strongly gives half. The three lowest of the 27 branches give 19%. By the atoms that move, Yb gives 0.10, Ag gives 0.09 and Ge gives 0.08.", "Transition: the isotropic Eliashberg equations give none down to 0.1 K with an assumed repulsion of μ* = 0.13, or even 0.10.", "The coupling makes the electrons 1 + λ = 1.27 times as heavy, and with that their heat capacity over the temperature is γ = 9.09 mJ/(mol K²) per formula unit. The bands alone give a plasma energy of E = 3.0 eV and a Fermi speed of v = 0.27 × 10⁶ m/s, in the mean over directions. With no isotropic transition, no gap, penetration depth or coherence length is given.", "With an eighth of the points on the mesh for the Fermi surface, λ comes out 3% lower. The full mesh's density of states is within 3% of the converged one. There were 2 runs, in which the phonons' mesh, the k-points and the Fermi surface's mesh stood for supercells of the following widths. At 13, 38 and 102 Å, the interpolated phonons lacked their usual correction, and λ was 0.26. The run at 14, 28 and 100 Å gave this result. The usual correction of the interpolated phonons, from a finer mesh of k-points, couldn't be had, so they are interpolated plainly, which can put λ a fifth or more off.", "r²SCAN treats the f electrons of Yb as ordinary band electrons, which is wrong where they are nearly localised. Their repulsion, which is left out, makes them heavier, and can break pairs or bind them without phonons, so the real heat capacity and transition may be quite different. Semilocal functionals put Yb's filled 4f levels too high, which makes metals of some of its compounds that are really insulators, and this may be one. Spin–orbit coupling is left out, which may matter with Yb.", "The remaining notes are on the crystal's structure and ground state.", "The magnetic order is undecided, since the lowest states are too close to rank with confidence. DFT often gives a metal weak moments that the real one lacks, so this one's may not be real.", "Spin–orbit coupling takes the ground state's density of states at the Fermi level from 1.73 to 2.12 per eV per atom. So large a change may come from a sharp peak, and is then unreliable.", "Spin–orbit coupling takes the ground state's largest spin moment from 0.39 to 0.24 μB."]}, "run_times": {"this_property": ["r²SCAN single point, 2 runs (9 atoms): 14 s (96 k-points) and 34 s (588 k-points) on 4 vCPUs (Intel Xeon).", "r²SCAN relaxation (9 atoms, 243 k-points, 4 steps): 23 s on 4 vCPUs (Intel Xeon 6975P-C).", "r²SCAN DFPT electron–phonon coupling with its ground state, Boltzmann resistivity and Eliashberg equations, 2 runs (9 atoms): 3.0 h (128 k-points, 16-point q-mesh, 5,488-point fine k- and q-mesh) and 3.3 h (324 k-points, 12-point q-mesh, 6,144-point fine k- and q-mesh) on 60 vCPUs.", "Together these used 378 vCPU-hours."]}}